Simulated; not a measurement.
{"formula": "Y3Mg2AgAu2In", "space_group": "Amm2", "property": "Mössbauer parameters", "of": {"nucleus": "197Au"}, "method": {"name": "r²SCAN", "program": "dft", "known_error": "Those of linear gold(I) were 11 to 38% too small, and those of square-planar gold(III) up to 1.9 mm/s off, most of all where the measured one is near zero."}, "notes": ["Spin–orbit coupling is left out, which can move the gradients at and beside Au and In. In our tests it moved some heavy elements' by next to nothing, and Bi's in Bi₂Se₃ by over half.", "The line was fitted to shifts from −1.47 to +2.45 mm/s, so one outside that range may be further off."], "values": {"sites": {"Au": {"isomer_shift_mm_per_s": null, "quadrupole_splitting_mm_per_s": 2.2, "Vzz_1e21_V_per_m2": 20.7, "asymmetry": 0.17, "Vzz_axis": "along a"}}}, "structure": {"cell": {"a": 3.994, "b": 13.287, "c": 7.742}, "sites": [["Y", "2a", 0, 0, 0], ["Y", "4d", 0, 0.2051, 0.3719], ["Mg", "4e", 0.5, 0.125, 0.7066], ["Ag", "2a", 0, 0, 0.5902], ["Au", "4e", 0.5, 0.1699, 0.0745], ["In", "2b", 0.5, 0, 0.3303]], "relaxed_in": "r²SCAN", "starting_structure": "a calculated one from the Open Quantum Materials Database"}, "ground_state": {"method": "r²SCAN", "program": "dft", "energy_above_hull_meV_per_atom": 0, "magnetic_order": "none"}, "notes_on_the_results": {"notes": ["The parameters are for atoms at rest. Velocities are for the γ ray of 77.3 keV. The splitting has the sign of eQVzz, for the ground level's tabulated quadrupole moment Q of +547 mb (Stone, IAEA, INDC(NDS)-0833, 2021).", "At Au the isomer shift comes out as +6.19 mm/s.", "By Löwdin's projections in the DFT code, Au's d orbitals hold 9.60 electrons, and dxy + dx²−y² − (dxz + dyz)/2 − dz² is +0.01, with z along the axis of Vzz. These counts move charge from anions to cations, so they compare only between sites with like neighbours, and to about 0.03 electron. A positive imbalance makes Vzz more positive, but uneven p orbitals, which aren't counted, often outweigh it.", "The isomer shift is against a source in Pt, from the density at the nucleus by a straight line that is fitted to the measured shifts of 12 sites. It misses those by nearly a fifth of their range, so the shift isn't given as a value."]}, "run_times": {"this_property": ["r²SCAN single point with electric field gradients (9 atoms, 1,920 k-points): 4.5 min on 4 vCPUs (Intel Xeon).", "r²SCAN single point with electric field gradients on a coarser k-mesh as a check (9 atoms, 960 k-points): 2.1 min on 4 vCPUs (Intel Xeon).", "r²SCAN single point (9 atoms, 480 k-points): 56 s on 4 vCPUs (AMD EPYC).", "Together these used 30 vCPU-minutes."]}}